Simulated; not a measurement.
{"formula": "Fe4CoRh", "space_group": "C2/m", "property": "plasma frequency and Fermi velocity", "method": {"name": "r²SCAN", "program": "The DFT code and BoltzTraP2 26.3.1", "known_error": "In our tests on 28 metals, its plasma frequencies missed the measured ones by 13% in the median and were mostly too high, most of all in the magnets Fe and FeSn, at 1.7 and 2.6 times the measured."}, "notes": ["BoltzTraP2 interpolated the bands from 774 irreducible k-points. The sums over the Fermi surface are at 300 K, without spin–orbit coupling. The plasma frequency is Drude's, unscreened. All electrons are taken to have one mean free path λ, which isn't calculated. Correlations that make electrons heavier are left out.", "These are the figures of the magnetic order that is given, and can change much with that order.", "The remaining notes are on the crystal's structure and ground state.", "r²SCAN puts the magnetic metals Cr, Fe and Co too low in energy beside many of their compounds, so one that has been made can seem unstable, most of all where that element is among its competing phases.", "r²SCAN can give a metal moments that are too large, or that the real one lacks, and can choose the wrong order."], "caution": "The crystal's structure or ground state is in some doubt; see the notes after the results.", "structure": {"cell": {"a": 9.27, "b": 2.886, "c": 5.766, "beta": 107.99}, "sites": [["Fe", "4i", 0.3317, 0, 0.6748], ["Fe", "4i", 0.3343, 0, 0.1585], ["Co", "2a", 0, 0, 0], ["Rh", "2c", 0, 0, 0.5]], "relaxed_in": "r²SCAN", "starting_structure": "a calculated one from the Alexandria database"}, "values": {"plasma_frequency_eV": 5.76, "rms_fermi_velocity_1e5_m_per_s": 5.71, "resistivity_times_mean_free_path_1e-16_ohm_m2": 10.9, "lowest_plasma_frequency_eV": 5.46, "highest_plasma_frequency_eV": 5.96, "resistivity_times_mean_free_path_along_best_axis_1e-16_ohm_m2": 9.89, "resistivity_times_mean_free_path_along_worst_axis_1e-16_ohm_m2": 12.4, "spin_polarisation_of_current_percent": 57}, "ground_state": {"method": "r²SCAN", "program": "dft", "energy_above_hull_meV_per_atom": 18, "magnetic_order": "ferromagnetic"}, "notes_on_the_results": {"notes": ["The plasma frequency is 5.96 eV at 22° from [101], 5.85 at 5° from [10−1] and 5.46 along b, with a root mean square of 5.76.", "The resistivity times λ is 9.89 × 10⁻¹⁶ Ω m² at 4° from c, 10.6 along b and 12.4 at 4° from the normal to the bc plane, with a harmonic mean of 10.9.", "The mean plasma frequency is 5.10 eV for the majority spin and 2.67 eV for the minority spin, which add in squares. In these sums the two spins have 0.12 and 0.35 states per eV and atom, with root-mean-square velocities of 9.88 and 3.08 × 10⁵ m/s. With one relaxation time, the current's spin polarisation is 57%, in favour of the majority spin.", "The remaining notes are on the crystal's structure and ground state.", "The ground state leaves out spin–orbit coupling, which is strong on Rh, and can change or remove the moments, and with them the order and any gap."]}, "run_times": {"this_property": ["r²SCAN single point with band energies, 4 runs (6 atoms, 1,152 k-points, spin-polarised): from 14 s (bands at 262 k-points) to 26 s (bands at 320 k-points) on 16 vCPUs (AMD EPYC), summing to 84 s.", "BoltzTraP2, band interpolation and Boltzmann transport, 2 runs (6 atoms, 12 bands): 24 s (774 irreducible k-points) and 26 s (262 irreducible k-points) on 4 vCPUs (Intel Xeon).", "Together these used 26 vCPU-minutes."]}}